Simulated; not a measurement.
{"material": "amorphous Ge₃₁Te₃₆Se₃₃", "family": "selector and phase-change alloys", "design": {"base": "Ge", "second": "Se", "second_percent": 33, "third": "Te", "third_percent": 36, "fourth": null, "fourth_percent": 0}, "nominal_atomic_percent": {"Ge": 31.0, "Se": 33.0, "Te": 36.0}, "method": "One cell of this glass, which learned potentials quenched from the melt and DFT then relaxed. One cell's values scatter about the glass's. The melts were cooled under a load, which was chosen to bring six trial glasses near their measured densities. So fast a quench leaves more disorder than a real glass has, and the composition may really crystallise or unmix. VASP then calculated the cells in r²SCAN+rVV10 at one k-point, without spin. A cell counts as relaxed if no force is over 0.15 eV/Å. A learned potential proposes how the ions follow a strain or a field, and directions in which it slides are pinned. That can leave one cell's modulus a fifth too high. The moduli are Voigt's averages, an upper bound. Neighbours are counted within 0.4 Å of the sum of their covalent radii but not across four-membered rings, and their means are over the atoms. The mean bond length averages each kind of bond's median. The formation energy is from the elements' crystals and molecules, whose runs had their own cutoff and k-meshes, with no correction. The electrons' responses are plain r²SCAN's. The spectrum is of independent electrons on a finer mesh, with the empty bands raised by HSE06's shift. Tauc's line is fitted where α is 100,000 to 400,000 per cm. The index is at 1550 nm, from that spectrum alone. The index leaves out the defects' absorption, below the Tauc gap or under 0.25 eV in r²SCAN. A nearly gapless cell's index can be a fifth from the others'.", "check_against_measurements": {"summary": "Against measurements on chalcogenide films and glasses, this method's mean error, and its root-mean-square error in a change, were: density 3% low and 4% (32 cases, and 1 with no value); Young's modulus 14% low and 20% (32 cases); index 7% high and 11% (18 cases); dielectric constant κ 4% high and 24% (8 cases, and 2 with no value); Tauc gap 22% low and 29% (27 cases). Over amorphous materials of all sorts, they were 1% high and 2% for 50 bond lengths, and 1% high and 13% for 53 coordination numbers. Between like materials the Tauc gap did no better than predicting no change. There were too few cases to judge dielectric constant κ. No formation energy or thermal conductivity was compared.", "properties": {"density": {"bar": "met", "least_change_taken_as_resolved": "10%"}, "Young's modulus": {"bar": "missed, with an error in a change of 20%, against a bar of 13% and 44% for predicting no change", "least_change_taken_as_resolved": "22%"}, "refractive index": {"bar": "missed, with an error in a change of 11%, against a bar of 3.5% and 22% for predicting no change", "least_change_taken_as_resolved": "13%"}, "mean bond length": {"bar": "missed, with an error in a change of 2.7% among films, against a bar of 2% and 22% for predicting no change", "least_change_taken_as_resolved": "4%"}, "mean coordination number": {"bar": "missed, with an error in a change of 13% (15% among films), against a bar of 10% and 69% for predicting no change", "least_change_taken_as_resolved": "17%"}}, "failed": {"Tauc gap, between like materials": "an error in a change of 29%, against a bar of 9% and 24% for predicting no change"}}, "atoms_in_the_cell": {"Ge": 31, "Se": 33, "Te": 36}, "density_g_per_cm3": 4.826, "youngs_modulus_gpa": 19.393, "mean_coordination": 2.64, "mean_bond_length_angstrom": 2.523, "formation_energy_ev_per_atom": -0.074, "bulk_modulus_gpa": 14.716, "shear_modulus_gpa": 7.573, "failures": [], "structure_from_the_learned_potential": {"cubic_cell_side_angstrom": 14.791, "positions_angstrom": {"Ge": [[14.338, 14.784, 5.731], [9.948, 10.158, 3.049], [14.241, 4.804, 10.612], [14.487, 7.672, 13.577], [2.629, 6.291, 11.79], [3.069, 14.07, 5.225], [3.753, 14.541, 8.806], [4.692, 1.437, 2.951], [8.811, 10.029, 6.852], [5.56, 4.672, 2.973], [11.91, 11.805, 12.953], [9.733, 4.008, 6.663], [7.007, 12.511, 8.899], [11.131, 10.023, 9.558], [13.632, 8.957, 11.569], [8.373, 12.382, 12.155], [0.883, 2.066, 8.568], [4.861, 12.652, 11.949], [12.921, 7.557, 2.405], [1.339, 6.869, 3.481], [6.063, 3.249, 14.674], [11.447, 12.618, 5.546], [4.231, 7.065, 8.431], [8.507, 6.529, 4.31], [7.624, 10.466, 0.233], [1.376, 5.734, 7.532], [11.203, 2.675, 12.501], [11.11, 1.392, 6.175], [7.188, 6.629, 0.568], [8.083, 3.918, 13.367], [3.648, 9.047, 5.286]], "Se": [[2.962, 12.871, 7.26], [8.179, 6.316, 13.23], [11.155, 10.509, 6.644], [0.605, 4.864, 2.57], [13.824, 12.518, 5.181], [5.253, 0.157, 4.864], [9.185, 12.441, 9.928], [0.245, 8.721, 2.47], [8.927, 5.829, 2.066], [10.719, 14.109, 7.22], [14.714, 3.905, 7.335], [3.527, 3.416, 3.441], [6.726, 14.084, 12.248], [9.952, 3.073, 14.524], [3.212, 1.947, 8.12], [1.627, 8.659, 14.655], [11.399, 2.937, 7.938], [5.098, 5.371, 0.425], [3.634, 5.192, 7.058], [4.426, 11.676, 14.135], [12.815, 1.392, 4.563], [11.346, 9.544, 12.245], [5.193, 8.786, 7.097], [3.64, 7.151, 3.714], [14.28, 0.2, 8.093], [11.9, 9.132, 3.894], [1.508, 1.038, 4.918], [1.509, 9.466, 6.3], [9.819, 9.645, 0.774], [7.707, 10.154, 12.661], [10.055, 13.125, 13.644], [7.433, 11.947, 6.637], [9.261, 2.335, 5.032]], "Te": [[8.842, 8.522, 8.891], [6.294, 0.181, 8.53], [10.716, 6.258, 5.662], [7.713, 4.683, 8.08], [2.424, 12.417, 3.305], [0.093, 0.23, 1.625], [6.606, 5.278, 5.542], [0.428, 2.31, 11.083], [13.131, 12.756, 10.851], [3.307, 8.677, 12.643], [5.902, 6.759, 10.413], [6.251, 12.667, 0.864], [4.111, 1.885, 13.712], [3.631, 0.001, 1.039], [5.216, 10.964, 9.983], [7.811, 3.141, 10.902], [13.274, 11.347, 0.329], [2.783, 14.061, 11.205], [12.936, 7.847, 9.352], [9.632, 1.128, 11.084], [0.584, 12.973, 14.556], [4.456, 4.528, 11.295], [12.236, 0.7, 1.092], [13.06, 5.273, 3.8], [7.861, 9.136, 4.458], [10.049, 12.736, 3.344], [0.623, 5.262, 13.128], [11.658, 4.933, 11.313], [0.077, 7.361, 5.791], [13.172, 1.205, 13.284], [1.771, 7.49, 9.534], [7.046, 2.314, 2.145], [5.952, 8.746, 1.264], [4.696, 10.976, 3.867], [0.437, 11.019, 11.254], [12.298, 6.881, 0.003]]}}, "structure_relaxed_by_dft": {"cubic_cell_side_angstrom": 14.815, "positions_angstrom": {"Ge": [[14.457, 14.764, 5.9], [10.078, 10.458, 3.163], [14.246, 4.849, 10.609], [14.371, 7.798, 13.42], [2.945, 6.521, 11.964], [3.115, 13.97, 5.204], [3.773, 14.544, 8.759], [4.741, 1.36, 2.949], [8.707, 10.036, 6.604], [5.855, 4.527, 3.084], [11.736, 12.111, 13.116], [9.744, 4.012, 6.801], [7.045, 12.507, 8.877], [11.048, 10.156, 9.327], [13.489, 9.197, 11.5], [8.262, 12.42, 12.223], [0.957, 2.115, 8.655], [4.797, 12.634, 11.964], [13.031, 7.441, 2.32], [1.448, 6.67, 3.475], [6.103, 3.139, 14.567], [11.485, 12.807, 5.451], [4.215, 7.113, 8.481], [8.511, 6.562, 4.336], [7.671, 10.416, 0.215], [1.409, 5.673, 7.564], [11.513, 2.821, 12.728], [11.21, 1.401, 6.341], [7.272, 6.5, 0.489], [8.108, 3.768, 13.155], [3.692, 8.936, 5.23]], "Se": [[3.018, 12.818, 7.265], [8.246, 6.181, 13.159], [11.039, 10.57, 6.325], [0.741, 4.579, 2.704], [13.891, 12.496, 5.445], [5.316, 14.765, 4.776], [9.175, 12.53, 10.01], [0.437, 8.461, 2.276], [8.917, 5.721, 2.091], [10.894, 14.114, 7.343], [0.009, 3.816, 7.231], [3.762, 3.354, 3.669], [6.6, 14.125, 12.296], [9.866, 2.978, 14.512], [3.265, 1.924, 8.067], [1.413, 8.988, 14.418], [11.466, 2.969, 8.082], [5.201, 5.237, 0.434], [3.672, 5.241, 7.081], [4.354, 11.591, 14.123], [12.984, 1.426, 4.776], [11.231, 9.918, 12.068], [5.188, 8.79, 7.096], [3.753, 7.006, 3.749], [14.455, 0.182, 8.254], [11.96, 8.864, 3.827], [1.575, 0.93, 4.928], [1.515, 9.394, 6.091], [9.809, 9.649, 0.85], [7.591, 10.183, 12.64], [9.728, 13.107, 13.924], [7.394, 12.018, 6.591], [9.363, 2.3, 5.165]], "Te": [[8.824, 8.612, 8.72], [6.314, 0.145, 8.529], [10.735, 6.226, 5.651], [7.746, 4.391, 8.414], [2.376, 12.267, 3.382], [14.552, 14.653, 1.958], [6.767, 5.185, 5.68], [0.413, 2.356, 11.162], [12.909, 13.833, 11.549], [2.333, 9.704, 12.065], [5.832, 6.667, 10.498], [6.201, 12.555, 0.829], [3.852, 2.029, 13.905], [3.583, 0.039, 1.029], [5.235, 10.978, 9.969], [8.019, 2.694, 10.809], [13.063, 11.208, 0.348], [2.765, 14.044, 11.134], [12.793, 7.929, 9.36], [10.791, 0.805, 11.172], [0.404, 12.819, 14.795], [4.356, 4.408, 11.124], [12.092, 0.565, 1.061], [13.186, 5.124, 3.689], [7.709, 9.089, 4.308], [10.376, 13.426, 3.226], [0.652, 5.46, 13.001], [11.656, 5.031, 11.379], [0.111, 7.247, 5.736], [13.534, 2.409, 14.266], [1.737, 7.447, 9.534], [7.093, 2.143, 2.032], [5.947, 8.613, 0.989], [4.66, 10.804, 3.653], [0.221, 11.292, 11.116], [12.241, 7.002, 14.723]]}}, "run_times": ["melt and quench on a learned NEP in LAMMPS, and an anneal on PET-MAD-S 1.6, 6 runs (100 atoms): 852 to 1,208 s each on 4 vCPUs (AMD EPYC).", "r²SCAN+rVV10 relaxation in VASP, 6 runs (100 atoms): 388 to 2,035 s each on 16 vCPUs (AMD EPYC, Intel Xeon).", "r²SCAN response to a field in VASP, 3 runs (100 atoms): 2,576 to 2,954 s each on 16 vCPUs (AMD EPYC, Intel Xeon).", "r²SCAN+rVV10 force constants in VASP, 3 runs (100 atoms): 344 to 875 s each on 16 vCPUs (AMD EPYC).", "r²SCAN+rVV10 elastic constants in VASP, 6 runs (100 atoms): 863 to 1,526 s each on 16 vCPUs (AMD EPYC, Intel Xeon).", "HSE06 levels in VASP, 4 runs (100 atoms): 145 to 233 s each on 16 vCPUs (AMD EPYC, Intel Xeon).", "r²SCAN optical spectrum in VASP, 4 runs (100 atoms): 414 to 1,076 s each on 16 vCPUs (AMD EPYC, Intel Xeon).", "r²SCAN response to a field in VASP, with no result: 160 s on 16 vCPUs (AMD EPYC)."]}